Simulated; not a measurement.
{"formula": "Mg(NH3)2Cl2", "space_group": "C2/m", "property": "point defect", "of": {"defect": "Al on Mg's site"}, "method": {"name": "r²SCAN+rVV10 supercell at one k-point, searched from several starting structures in PBEsol, corrected for its size, and set against HSE06's band edges", "program": "VASP 6.6.1, with our DFT code for the band edges and the permittivity, and pydefect 0.10.1 for the correction"}, "notes": ["Charges from +1 to −1 were calculated, in a supercell of 88 atoms whose images lie 10.9 Å apart. There, at one mean-value k-point, away from Γ, VASP relaxed twelve defect structures with PBEsol, and then, with r²SCAN+rVV10, the best at each charge that the defect held. A relaxation stops, often at its first step in the second functional, once it is predicted to gain under 4 meV more in the first or 8 meV in the second, and that gain is counted. One that runs out of steps may have up to 50 meV left. The size correction (after Kumagai and Oba) uses a static permittivity of 4.0 to 5.5 by axis.", "The remaining notes are on the crystal's structure and ground state.", "The gap in r²SCAN+rVV10 is typically 20 to 30% too narrow, by our tests."], "caution": "Some of these results are doubtful; see the notes after them.", "values": {"host_band_gap_eV": 6.37, "stable_charges": null, "transition_levels": [{"charges": "+1/0", "above_valence_band_eV": null, "below_conduction_band_eV": null}, {"charges": "0/-1", "above_valence_band_eV": null, "below_conduction_band_eV": null}], "formation_energy_with_fermi_level_at_valence_band_top_eV": {"+1": -2.44, "0": null, "-1": 8.89}, "formation_energy_with_fermi_level_in_mid_gap_eV": 0.74, "growth_for_these_energies": {"chemical_potentials_from_elements_at_0_K_eV": {"Al": -2.33, "Mg": -2.57}, "in_equilibrium_with": ["N₂ gas at 1000 K and 1 bar", "solid MgCl₂ from the Materials Project", "solid AlN from the Materials Project", "solid Al(NH₃)₅Cl₃"]}, "unpaired_electrons": {"+1": 0, "0": 1, "-1": 0}}, "structure": {"cell": {"a": 8.066, "b": 8.049, "c": 3.724, "beta": 90.97}, "sites": [["Mg", "2a", 0, 0, 0], ["N", "4i", 0.2654, 0, 0.0079], ["H", "4i", 0.316, 0, 0.7599], ["H", "8j", 0.1851, 0.3989, 0.8645], ["Cl", "4h", 0, 0.2162, 0.5]], "relaxed_in": "r²SCAN+rVV10", "starting_structure": "a calculated one from the Materials Project"}, "ground_state": {"method": "r²SCAN+rVV10", "program": "our DFT code", "energy_above_hull_meV_per_atom": 0, "magnetic_order": "none"}, "notes_on_the_results": {"notes": ["The perfect crystal gains by a distortion that a defect or a carrier set off in another calculation, so it is probably unstable at 0 K, and these numbers are for the undistorted form.", "Aligned by the mean electrostatic potential, HSE06's valence-band top lies 0.62 eV below r²SCAN+rVV10's, and its conduction-band bottom 0.26 eV above r²SCAN+rVV10's, whose gap is 5.49 eV with the supercell's settings. Unless it is said below, a deep level stays put while those edges move, so its depth changes by that edge's shift.", "The charges' crossing (+1/−1) lies 5.67 eV above the valence-band top.", "At a charge of +1, it has 2 N at 1.99 Å and 4 Cl at 2.35 to 2.38 Å, where Mg had 2 N at 2.14 Å and 4 Cl at 2.55 Å. At a charge of −1, it has 1 N at 2.11 Å and 4 Cl at 2.73 to 2.88 Å, where Mg had 2 N at 2.14 Å and 4 Cl at 2.55 Å (of which 1 N is now 3.28 Å away), and lies 0.3 Å off the site, and one N atom has moved 1.4 Å away from the defect's site. At a charge of 0 the defect has the localised electron. 44% of its orbital is on one Al, with 19% in all on two N and 30% in all on four Cl nearby. The Al's 2 bonds to N, of 1.99 Å, lengthen by 0.19 Å, and its 4 bonds to Cl, of 2.35 to 2.38 Å, lengthen by 0.24 Å.", "By these energies the crystal can't form from Cl₂, H₂ and N₂ at 1000 K and 1 bar (−1.20 eV for Cl, −0.71 eV for H and −1.03 eV for N), so the growth that needs the least of those gases is taken, whether or not it is the best.", "The following capture's numbers are only for information, and aren't settled, since the energy of one of its two charges isn't. At a charge of 0 the defect can capture a hole from the valence-band top, which frees 5.41 eV. The atoms then move, by 3.4 amu^½ Å in mass-weighted distance, and give 1.68 eV to phonons, so the emission peaks at 3.72 eV. Of that relaxation, 0.36 eV is the correction for the cell's size, mostly for the ions' polarisation beyond it. The motion and its forces are only those within the cell. By the forces that set off that motion, the phonons' mean energy is 42 meV, and so the Huang–Rhys factor is 40. That makes the band 0.63 eV wide at half its height in the cold, and 0.77 eV at 300 K. The two states' parabolas cross 2.1 eV up, which is the classical barrier to capture without light. Any error in HSE06's gap passes into these energies.", "At a charge of 0 the electron is loosely trapped. In our tests such ones came out up to 1.1 eV deeper than in HSE06, so that charge's energy and levels aren't settled.", "These numbers aren't settled, and are only for information. The charges that came out stable are +1, 0 and −1. With the Fermi level at the valence-band top, the formation energy came out at 2.96 eV at a charge of 0. A localised carrier's energy is from an orbital of the distorted cell without it, and moves with its band edge from r²SCAN to HSE06. Counted from the valence-band top, the runs put the level (+1/0) at 5.41 eV and the level (0/−1) at 5.92 eV.", "With the Fermi level less than 2.44 eV above the valence-band top its energy is below zero, so it would form until it had pushed the Fermi level back.", "Only the nearest neighbours are listed, so longer bonds may be left out. HSE06 often makes so wide a gap too narrow, by a few tenths of an eV or, in the widest, by over 2 eV, so levels may lie further from one edge or both than is given, and one just inside the true gap may be missed. The edges' error also passes into the formation energies of charged states, and of those with a shallow or localised carrier.", "The remaining notes are on the crystal's structure and ground state.", "The crystal's relaxation began in space group C2 with 11 atoms in the primitive cell, and ended within 0.03 Å of the higher symmetry of space group C2/m."], "on_the_method": {"known_error": "Twenty donors' levels were 0.15 eV from measured ones on average, but the seven deeper than 0.1 eV were 0.4 off and the worst 1.4; formation energies were 0.5 eV off for Schottky and Frenkel pairs, nearly all in halides, and a like calculation of neutral oxygen vacancies was 0.8 eV off."}}, "run_times": {"this_property": ["Our DFT code, r²SCAN single point, 2 runs (11 atoms): 6 s (72 k-points) and 12 s (320 k-points) on 4 vCPUs (Intel Xeon).", "Our DFT code, r²SCAN single point with band energies, 3 runs (11 atoms): from 7 s (72 k-points, bands at 5 k-points) to 11 s (72 k-points, bands at 151 k-points) on 4 vCPUs (Intel Xeon), summing to 27 s.", "Our DFT code, HSE06 single point (11 atoms, 54 k-points): 15 s on 16 vCPUs (Intel Xeon).", "Our DFT code, r²SCAN DFPT Γ-point phonons, permittivity and Born charges with their ground state (11 atoms, 72 k-points, further k-points of its own for the field's response): 19 s on 16 vCPUs (Intel Xeon).", "pydefect, finite-size charge corrections, 14 runs: 2 to 4 s each on 4 vCPUs (Intel Xeon), summing to 40 s.", "Its runs, timed or not, include those on the perfect crystal, and any on an element, but not those behind its hull of competing phases."]}}